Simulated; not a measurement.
{"formula": "V2OF5", "space_group": "P1", "property": "magnetic ground state among collinear orders", "method": {"name": "r²SCAN+U (U = 1 eV on V)", "program": "dft", "known_error": "On oxides and halides with a U in our tests, it told rightly whether a magnet has a net moment or is an antiferromagnet in 158 of 184, missed measured ordered moments by 0.3 μB on average, and gave an order to 10 of 11 that really have none. Its competing phases and elements may have used any of our builds. Put on one zero, their energies agreed within 0.13 meV per atom in nine of ten, but about one magnetic run in fifty ended in another state."}, "notes": ["The moments are spins alone, and a site's is that within a sphere whose radius is about 0.4 of its atom's shortest bond.", "A label such as V1 counts that element's sites, in the structure's order.", "In our tests on five chlorides and bromides, the gap in r²SCAN with a U was up to 1.5 eV too narrow. We have tested no fluoride, whose gap may be several eV too narrow."], "caution": "Some of these results are doubtful; see the notes after them.", "structure": {"cell": {"a": 5.117, "b": 5.135, "c": 13.264, "alpha": 89.82, "beta": 89.9, "gamma": 60.2}, "sites": [["V", "1a", 0, 0, 0], ["V", "1a", 0.0131, 0.9684, 0.4954], ["V", "1a", 0.3386, 0.2914, 0.67], ["V", "1a", 0.3758, 0.3226, 0.1588], ["V", "1a", 0.6631, 0.6644, 0.8282], ["V", "1a", 0.7138, 0.6459, 0.3363], ["O", "1a", 0.4115, 0.0086, 0.745], ["O", "1a", 0.657, 0.253, 0.083], ["O", "1a", 0.9263, 0.7137, 0.4115], ["F", "1a", 0.0006, 0.5992, 0.7454], ["F", "1a", 0.0149, 0.3881, 0.2422], ["F", "1a", 0.0684, 0.6659, 0.084], ["F", "1a", 0.0655, 0.2629, 0.5795], ["F", "1a", 0.2688, 0.0606, 0.0817], ["F", "1a", 0.2685, 0.6507, 0.5839], ["F", "1a", 0.351, 0.7112, 0.9157], ["F", "1a", 0.3465, 0.9031, 0.4143], ["F", "1a", 0.4169, 0.5836, 0.2513], ["F", "1a", 0.6033, 0.9862, 0.2479], ["F", "1a", 0.606, 0.3974, 0.7437], ["F", "1a", 0.6642, 0.0592, 0.576], ["F", "1a", 0.7445, 0.9173, 0.9143], ["F", "1a", 0.7544, 0.2984, 0.4084], ["F", "1a", 0.9507, 0.3108, 0.9108]], "relaxed_in": "r²SCAN+U (U = 1 eV on V)", "starting_structure": "a calculated one from the Materials Project"}, "values": {"magnetic_order": "ferrimagnetic", "kind_of_order_is_decided_in_this_method": true, "net_moment_μB_per_formula_unit": 1.0, "magnetisation_T": 0.12, "site_moments_μB": {"V1": 1.44, "V2": -1.43, "V3": 0.88, "V4": 0.88, "V5": 1.43, "V6": -0.88, "O1": -0.18, "O2": -0.18, "O3": 0.18}, "list_of_orders": [{"order": "the ground state's order (spins opposed in all of the V2–V3 pairs at 3.70 Å, none of the V1–V5 pairs at 3.73 Å, all of the V4–V6 pairs at 3.77 Å and all of the V2–V3 pairs at 3.79 Å)", "energy_meV_per_magnetic_atom": -1.1}, {"order": "spins opposed in all of the V2–V3 pairs at 3.70 Å, none of the V1–V5 pairs at 3.73 Å, none of the V4–V6 pairs at 3.77 Å and all of the V2–V3 pairs at 3.79 Å", "energy_meV_per_magnetic_atom": -0.8}, {"order": "spins opposed in none of the V2–V3 pairs at 3.70 Å, none of the V1–V5 pairs at 3.73 Å, all of the V4–V6 pairs at 3.77 Å and none of the V2–V3 pairs at 3.79 Å", "energy_meV_per_magnetic_atom": -0.4}, {"order": "parallel spins", "energy_meV_per_magnetic_atom": 0}]}, "ground_state": {"method": "r²SCAN+U", "program": "dft", "energy_above_hull_meV_per_atom": 0}, "notes_on_the_results": {"notes": ["By their coarse meshes of k-points, the list's energies can be several meV off.", "Spins are parallel out to 3.68 Å, and opposed in all of the V2–V3 pairs at 3.70 Å and in none of the V1–V5 pairs at 3.73 Å. The pairs that O or F bridges at over 140° are V–O–V at 3.48 Å (154 to 155°), all parallel; and V–F–V at 3.67 to 3.82 Å (142 to 162°), 2/5 opposed.", "This is the lowest state found from 46 collinear starts. The list's distances and energies, per V, are from rougher runs with fewer k-points, on the structure relaxed from parallel spins. With the full k-points, and relaxed only where that promised a gain, this state lies 1.1 meV per V below parallel spins. Relaxing this order promised next to no gain, so its structure is the one to which the parallel start relaxed. The list leaves out further states, from +0.4 up.", "The electrons with a U may settle in several states, and this is the lowest that a search found in this cell."]}}